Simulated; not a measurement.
{"formula": "BaSc2Si3O10", "space_group": "P2_1/m", "property": "band gap", "method": {"name": "HSE06, without phonons or spin–orbit coupling, but for the values that name the coupling", "program": "dft"}, "notes": ["HSE06's band edges were sought on its k-mesh, at points where the ground state's bands lie at or near their edges, and where its own levels pointed to a narrower gap. So a place that symmetry doesn't fix is usually taken from those bands, and is only rough.", "Coordinates of k are in the reciprocal axes of the conventional cell."], "structure": {"cell": {"a": 5.281, "b": 11.946, "c": 6.603, "beta": 107.19}, "sites": [["Ba", "2e", 0.2395, 0.25, 0.4757], ["Sc", "4f", 0.1518, 0.6018, 0.1777], ["Si", "2e", 0.427, 0.25, 0.0119], ["Si", "4f", 0.3029, 0.5537, 0.7105], ["O", "2e", 0.1239, 0.25, 0.8611], ["O", "2e", 0.6542, 0.25, 0.8929], ["O", "4f", 0.1018, 0.5425, 0.8576], ["O", "4f", 0.1485, 0.6116, 0.4865], ["O", "4f", 0.4565, 0.0609, 0.699], ["O", "4f", 0.4586, 0.1423, 0.1684]], "relaxed_in": "r²SCAN", "starting_structure": "a measured one from the Crystallography Open Database"}, "values": {"band_gap_eV": 6.84, "gap_type": "indirect", "valence_top_at": "Γ", "conduction_bottom_at": "near k = (0.33, 0, −0.33)", "least_direct_gap_eV": 6.88, "least_direct_gap_at": "Γ", "band_gap_with_spin_orbit_eV": 6.84}, "ground_state": {"method": "r²SCAN", "program": "dft", "energy_above_hull_meV_per_atom": 0, "band_gap_eV": 5.42, "magnetic_order": "none"}, "notes_on_the_results": {"notes": ["Spin–orbit coupling doesn't change the gap in r²SCAN on this structure, and so is taken not to change HSE06's."], "on_the_method": {"known_error": "In our tests on 19 crystals other than halides to which it gave over 6 eV, HSE06 missed the measured gap, mostly an edge of absorption, by 0.65 eV on average, and was usually too narrow."}}, "run_times": {"this_property": ["HSE06 single point with band energies (32 atoms, 12 k-points, bands at 3 k-points): 86 s on 16 vCPUs (AMD EPYC).", "r²SCAN+SOC single point with band energies (32 atoms, 24 k-points, with a search for the band edges): 19 min on 16 vCPUs (AMD EPYC).", "Together these used 5.6 vCPU-hours.", "Of these, the runs added for a study of the band edges with spin–orbit coupling used 5.2 vCPU-hours."]}}